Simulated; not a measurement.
{"formula": "BaEu2ZnO5", "space_group": "Pnma", "property": "refractive index and optical absorption", "method": {"name": "r²SCAN by independent particles, moved to HSE06's gap, without excitons, local fields, phonons or spin–orbit coupling", "program": "dft", "known_error": "We have no test on magnets, and in our tests on 54 other crystals with direct gaps over 1.2 eV, it missed the refractive index measured below the gap by 3% on average."}, "notes": ["Spin–orbit coupling, which is left out, splits a partly filled f shell, and may change the gap and this spectrum markedly.", "The onsets share the error of HSE06's gap. We have no test on trivalent europium, whose empty 4f level may set the gap, and in our tests on three chalcogenides of divalent europium, whose gaps start from 4f levels, HSE06 was 1 to 1.5 eV narrower than the measured gap.", "Coordinates of k are in the reciprocal axes of the conventional cell.", "The remaining notes are on the crystal's structure and ground state.", "r²SCAN puts Eu's filled 4f levels too high, which narrows the gap of a compound of divalent Eu or closes it, and its volume can be 5% too small. It also binds trivalent Eu too weakly, by about 0.6 eV for each Eu atom beyond its usual error, in our test against measurement.", "Beside the open 4f shell of trivalent Ce, Eu or Yb, the gap in r²SCAN usually opens at the 4f levels, and was 4 to 8 times too narrow in our tests on five oxides.", "r²SCAN can choose the wrong magnetic order, or give one to a crystal that really has none."], "caution": "Some of these results are doubtful; see the notes after them.", "structure": {"cell": {"a": 12.522, "b": 5.778, "c": 7.2}, "sites": [["Ba", "4c", 0.0998, 0.25, 0.073], ["Eu", "4c", 0.2092, 0.25, 0.6166], ["Eu", "4c", 0.4263, 0.25, 0.895], ["Zn", "4c", 0.3506, 0.25, 0.3052], ["O", "4c", 0.4017, 0.25, 0.5651], ["O", "8d", 0.0655, 0.5052, 0.6688], ["O", "8d", 0.2253, 0.004, 0.353]], "relaxed_in": "r²SCAN", "starting_structure": "a measured one from the Crystallography Open Database"}, "values": {"refractive_index_at_long_wavelengths": 2.07, "electronic_permittivity": 4.3, "refractive_index_at_589_nm": 2.17, "refractive_index_at_589_nm_by_polarisation": {"along a": 2.18, "along b": 2.21, "along c": 2.13}, "birefringence_at_long_wavelengths": 0.05, "birefringence_at_589_nm": 0.071, "abbe_number": 10, "onset_of_direct_absorption_at_1_per_μm_eV": 2.98, "onset_above_band_gap_eV": 0.02, "onset_of_direct_absorption_at_10_per_μm_eV": 3.08, "direct_absorption_at_589_nm_per_μm": 0, "efficiency_of_an_ideal_solar_cell_0.5_μm_thick_by_direct_absorption_percent": 4.8}, "ground_state": {"method": "r²SCAN", "program": "dft", "energy_above_hull_meV_per_atom": 1, "magnetic_order": "ferromagnetic"}, "notes_on_the_results": {"notes": ["Every transition is moved up by 2.67 eV, which makes the least direct gap 2.96 eV, as in HSE06. That is also its band gap.", "The transition across r²SCAN's least direct gap, at a point near k = (0, 0.38, 0), is forbidden or nearly so: its Kane energy 2|p|²/m is under 0.01 eV. No transition at that point up to 3.0 eV higher has a mean Kane energy of 1 eV.", "The polarisations' onsets lie close together: their spread, from where one reaches 1 per μm to where all do, is 0.04 eV.", "Up to 10 eV, the mean ε₂, smoothed by 0.1 eV, has peaks of 3.3 at 3.4 eV and 2.1 at 4.2 eV.", "Sunlight (AM1.5G) offers 2.1 mA/cm² above the band gap of 2.96 eV, of which a film 500 nm thick on a mirror, with no reflection at its front, absorbs 2.0. With only the radiative loss of a perfect absorber with that gap, a film's efficiency would be 4.8%. That is as uncertain as the absorption near the edge.", "The shift exceeds the gap that it corrects, so the strength of the absorption near the edge is uncertain. Where that absorption is strong, the index is uncertain too, even at long wavelengths. In a magnet one shift for all transitions is crude, and those within an ion's own shell, which colour many such crystals, are missing. r²SCAN misplaces the f levels of Eu, so the transitions from or to them are unreliable.", "The remaining notes are on the crystal's structure and ground state.", "Its Eu has a moment of about 6 μB, which marks it as trivalent, or nearly so. The real trivalent ion has no moment in its ground state, since its orbital moment, which is left out here, cancels its spin. r²SCAN also puts its one empty majority-spin 4f level at or just above the Fermi level, which closes any real gap or makes it far too narrow."]}, "run_times": {"this_property": ["HSE06 single point with band energies (36 atoms, 18 k-points, bands at 8 k-points, spin-polarised): 93 s on 32 vCPUs (AMD EPYC).", "r²SCAN single point with independent-particle optics (36 atoms, 96 k-points, 422 bands, k·p interpolation between the k-points, spin-polarised): 4.4 min on 16 vCPUs (AMD EPYC).", "r²SCAN single point with independent-particle optics (36 atoms, 96 k-points, 1 k-point for the optics, 158 empty bands, spin-polarised): 4.1 min on 16 vCPUs (AMD EPYC).", "Together these used 3.1 vCPU-hours."]}}